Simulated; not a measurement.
{"formula": "GaBO3", "space_group": "R-3c", "property": "relaxed structure and ground state", "method": {"name": "PBE0", "program": "dft", "in_general": "The crystal is relaxed with density functional theory in a plane-wave PAW code, using PBE0, a hybrid functional with a quarter of exact exchange, with spin. DFT starts from a learned potential's guess (PET-MAD or PET-OMat) where that lies near the starting structure, and from the starting structure too where the guess goes far. A few collinear magnetic orders are tried wherever a moment survives, and the relaxation keeps the starting symmetry unless such an order lowers it. All this is at 0 K, for perfectly ordered crystals, without zero-point energy, spin–orbit coupling, a Hubbard U or long-range dispersion forces. Here r²SCAN relaxes each crystal first and searches its magnetic orders. PBE0 then relaxes it again on a coarser k-mesh, and its energy is corrected to the usual mesh by the change that r²SCAN shows between the two. In HSE06, where we tested it, that leaves an error of about 2 meV per atom in an insulator, and up to 20 in a metal. Where both functionals give a crystal no moments and a gap of over 0.15 eV, and r²SCAN shows that the coarser mesh displaces its structure, that is corrected in the same way."}, "structure": {"cell": {"a": 4.567, "c": 14.23}, "sites": [["Ga", "6b", 0, 0, 0], ["B", "6a", 0, 0, 0.25], ["O", "18e", 0.3006, 0, 0.25]], "relaxed_in": "PBE0", "starting_structure": "a measured one from the Crystallography Open Database", "before_relaxation": {"space_group": "R-3c", "cell": {"a": 4.566, "c": 14.176}, "sites": [["Ga", "6b", 0, 0, 0], ["B", "6a", 0, 0, 0.25], ["O", "18e", 0.302, 0, 0.25]]}}, "values": {"volume_Å3_per_atom": 8.57, "density_g_per_cm3": 4.98, "formation_energy_eV_per_atom": -2.236, "band_gap_eV": 7.01, "least_direct_gap_eV": 7.01, "magnetic_order": "none"}, "measured": ["Measured at 100 K: a = 4.566 Å and c = 14.176 Å (Wang et al., Crystals, 2015; COD 1520321). The relaxed volume is 0.4% larger. In the measured cell, the relaxed fractional coordinates put every atom within 0.01 Å of its measured place."], "notes_on_the_results": {"notes": ["Relaxed GaBO₃: space group R-3c, 10 atoms in the primitive cell, 8.57 Å³ per atom, 4.98 g/cm³", "Neighbours: Ga has 6 O at 1.99 Å [GaO₆ octahedron]. B has 3 O at 1.37 Å. O has 1 B at 1.37 Å and 2 Ga at 1.99 Å. The shortest Ga–Ga distance is 3.55 Å.", "Formation energy: −2.236 eV per atom, from α-Ga (space group Cmce), α-rhombohedral B (space group R-3m) and O₂ molecules.", "Magnetism: no moments.", "r²SCAN had relaxed the crystal to 8.57 Å³ per atom.", "Band gap (PBE0): 7.01 eV, direct, at Γ. On this structure r²SCAN's gap is 5.03 eV, and direct."]}, "run_times": {"this_calculation": ["r²SCAN single point, 4 runs (10 atoms): from 8 s (50 k-points) to 15 s (448 k-points) on 4 vCPUs, summing to 41 s.", "r²SCAN relaxation (10 atoms, 100 k-points, 5 steps): 7 s on 4 vCPUs (Intel Xeon Platinum 8259CL).", "PBE0 relaxation (10 atoms, 50 k-points, 4 steps): 21 s on 16 vCPUs (Intel Xeon).", "r²SCAN single point with band energies, 2 runs (10 atoms, 100 k-points): 5 s (bands at 14 k-points) and 11 s (bands at 90 k-points) on 4 vCPUs (Intel Xeon).", "PBE0 single point with band energies (10 atoms, 4×4×4 k-mesh, bands at 1 k-point): 14 s on 16 vCPUs (Intel Xeon).", "Together these used 14 vCPU-minutes."]}}